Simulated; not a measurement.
{"formula": "Hf4CuN2", "space_group": "Cmcm", "property": "orbital make-up of the electronic states", "method": {"name": "r²SCAN, with Löwdin's projections of the states", "program": "our DFT code", "known_error": "In our tests on 61 crystals, our DFT code and VASP agreed within 0.05 eV on a centre and 1 point on a share nine times in ten, but another choice of orbitals often changes a share by 10 to 60% of itself, and typically moves a centre by 0.1 eV, or by 0.3 for an early metal's d and 0.7 for a metal's p."}, "notes": ["Our DFT code projects the states on free atoms' orbitals, made orthogonal by Löwdin's method, and our own script averages over energy, so counts and shares are approximate.", "A shell's centre is the mean energy of the middle 80% of its filled states, over all its element's atoms, and its marks are the means around their 10% and 90% points. Its count includes its share of the bonds, so a formally empty shell has one too.", "What a shell has below the lowest energy that is counted, as in the 2s bands of N, O and F, is left out, so its count can be short.", "Energies are from the Fermi level, and states are counted down to −12 eV. A shell may have gaps between its marks, so its centre is a mean and needn't be a level. Weight in a distant band can pull a mark far out, and the centre too.", "Densities of states are of both spins, and are converged to about 5%, except beside narrow peaks and in dips. Those at the Fermi level are averaged over about 0.1 eV, so beside a steep edge they take in its tail.", "The rest of the states lies in shells that aren't named, such as most elements' outer s, or in no orbital, as between the atoms. Most metals' empty p shells aren't projected on, so their neighbours' counts and shares take in part of that weight.", "These states are calculated without spin–orbit coupling, which would split Hf 5d."], "structure": {"cell": {"a": 3.277, "b": 10.913, "c": 11.453}, "sites": [["Hf", "4a", 0, 0, 0], ["Hf", "4c", 0, 0.4281, 0.25], ["Hf", "8f", 0, 0.2635, 0.6092], ["Cu", "4c", 0, 0.1156, 0.25], ["N", "8f", 0, 0.3669, 0.0609]], "relaxed_in": "r²SCAN", "starting_structure": "a calculated one from the Alexandria database"}, "values": {"filled_shells": {"Hf 5d": {"electrons_per_atom": 2.8, "centre_eV": -2.67, "lower_mark_eV": -6.1, "upper_mark_eV": -0.4}, "Cu 3d": {"electrons_per_atom": 9.6, "centre_eV": -3.76, "lower_mark_eV": -4.2, "upper_mark_eV": -3.1}, "N 2p": {"electrons_per_atom": 4.1, "centre_eV": -5.24, "lower_mark_eV": -6.7, "upper_mark_eV": -3.4}}, "states_at_the_fermi_level_per_eV_per_atom": 0.36, "mean_states_per_eV_per_atom_in_ranges_from_the_fermi_level": {"−1.5 to 0 eV": 0.54, "−0.3 to 0 eV": 0.46, "0 to 0.3 eV": 0.3, "0 to 1.5 eV": 0.36}, "shares_at_the_fermi_level_percent": {"Hf 5d": 79, "N 2p": 6, "Cu 3d": 6, "the rest": 9}, "states_at_the_fermi_level_per_eV_per_atom_of_its_element": {"Hf 5d": 0.49, "Cu 3d": 0.14, "N 2p": 0.076}}, "ground_state": {"method": "r²SCAN", "program": "our DFT code", "energy_above_hull_meV_per_atom": 0, "magnetic_order": "none"}, "notes_on_the_results": {"notes": ["Within 1.5 eV of the Fermi level the density of states, per eV and atom and averaged over about 0.1 eV, is highest (0.72) at −1.45 eV. It stays above half of that from −2.03 to −0.03 eV, which reaches beyond those 1.5 eV. Within 1.5 eV of the Fermi level it is lowest (0.27) at +0.40 eV."]}, "run_times": {"this_property": ["Our DFT code, r²SCAN single point with density of states (14 atoms, 363 k-points, 2,646-point k-mesh for the density of states): 1.7 min on 16 vCPUs (AMD EPYC)."]}}